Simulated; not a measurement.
{"formula": "Ba3ZrTi2O9", "space_group": "P-3m1", "property": "phonon spectrum", "method": {"name": "harmonic phonons by finite displacements in r²SCAN", "program": "Our DFT code for the forces and phonopy 4.13 for the interpolation, with our own scripts for the force constants and sums", "known_error": "In our tests of r²SCAN, 11 of 136 crystals with a measured structure had an imaginary mode, and in 7 crystals whose lowest mode was at 20i to 73i cm⁻¹, VASP's lay within 9 cm⁻¹ of it."}, "notes": ["The force constants are from frozen waves at 4 distinct wavevectors, on a superlattice that is at least 11 Å across.", "The LO–TO splitting is from Born charges and ε∞ found by perturbation theory in our DFT code with r²SCAN.", "The zone's boundary is listed only where a wave doubles the cell.", "The dispersion's lines are in the reciprocal axes of the conventional cell, and run from Γ up to the wave that doubles the primitive cell. A point with * is interpolated, which is least sure for the lowest branches, and can make a real mode imaginary. At ζ = 0 the longitudinal modes have their shift for that direction.", "A negative frequency is an imaginary one.", "The remaining notes are on the crystal's structure and ground state.", "The gap in r²SCAN is typically 20 to 30% too narrow, by our tests."], "caution": "Some of these results are doubtful; see the notes after them.", "structure": {"cell": {"a": 5.742, "c": 7.042}, "sites": [["Ba", "1a", 0, 0, 0], ["Ba", "2d", "1/3", "2/3", 0.3275], ["Zr", "1b", 0, 0, 0.5], ["Ti", "2d", "1/3", "2/3", 0.8375], ["O", "3e", 0.5, 0, 0], ["O", "6i", 0.1719, 0.8281, 0.674]], "relaxed_in": "r²SCAN", "starting_structure": "a calculated one from the Alexandria database"}, "values": {"has_imaginary_modes": true, "most_imaginary_frequency_cm-1": -122, "most_imaginary_at": "Γ", "highest_frequency_cm-1": 778, "optical_frequencies_at_gamma_cm-1": [-122, -122, -57, 103, 114, 114, 115, 115, 115, 157, 157, 159, 194, 194, 194, 195, 196, 196, 269, 269, 271, 283, 283, 305, 330, 342, 342, 385, 385, 395, 395, 418, 418, 444, 454, 472, 477, 477, 477, 477, 734, 771], "frequencies_at_zone_boundary_cm-1": {"L": [-72, 52, 98, 98, 99, 100, 102, 105, 107, 110, 145, 179, 182, 184, 200, 200, 202, 221, 222, 223, 233, 258, 294, 295, 299, 306, 306, 323, 340, 359, 370, 380, 386, 425, 431, 434, 446, 452, 464, 476, 488, 513, 682, 721, 748], "M": [52, 82, 82, 92, 95, 101, 103, 103, 105, 110, 123, 178, 178, 205, 207, 215, 217, 228, 231, 236, 253, 260, 262, 280, 292, 314, 322, 332, 344, 354, 362, 375, 409, 415, 424, 458, 459, 459, 461, 471, 481, 492, 710, 715, 742], "A": [54, 54, 77, 77, 108, 109, 110, 110, 126, 126, 128, 154, 155, 155, 179, 179, 189, 197, 197, 213, 229, 229, 237, 262, 314, 314, 321, 321, 361, 367, 367, 415, 416, 416, 416, 416, 458, 468, 468, 477, 484, 484, 672, 723, 778]}, "dispersion_cm-1": {"(ζ, 0, 0)": {"ζ = 0": [-122, -57, 0, 0, 0, 103, 113, 114, 115, 115, 115, 154, 157, 159, 194, 194, 194, 195, 196, 196, 268, 269, 271, 281, 283, 305, 330, 342, 342, 385, 385, 386, 395, 409, 418, 444, 451, 454, 472, 477, 477, 477, 677, 734, 771], "ζ = 1/4*": [-62, 54, 72, 97, 98, 102, 106, 108, 110, 115, 144, 166, 169, 183, 184, 189, 206, 210, 214, 230, 230, 253, 264, 270, 289, 297, 328, 341, 349, 368, 384, 388, 404, 412, 417, 452, 455, 464, 469, 471, 478, 480, 688, 728, 758], "ζ = 1/2": [52, 82, 82, 92, 95, 101, 103, 103, 105, 110, 123, 178, 178, 205, 207, 215, 217, 228, 231, 236, 253, 260, 262, 280, 292, 314, 322, 332, 344, 354, 362, 375, 409, 415, 424, 458, 459, 459, 461, 471, 481, 492, 710, 715, 742]}, "(ζ, ζ, 0)": {"ζ = 0": [-122, -57, 0, 0, 0, 103, 113, 114, 115, 115, 115, 154, 157, 159, 194, 194, 194, 195, 196, 196, 268, 269, 271, 281, 283, 305, 330, 342, 342, 385, 385, 386, 395, 409, 418, 444, 451, 454, 472, 477, 477, 477, 677, 734, 771], "ζ = 1/3*": [40, 83, 83, 91, 91, 101, 107, 107, 108, 113, 120, 120, 202, 204, 204, 235, 246, 246, 249, 249, 252, 261, 264, 264, 304, 320, 324, 324, 345, 345, 371, 371, 381, 428, 428, 433, 451, 462, 462, 483, 483, 486, 717, 717, 735], "ζ = 1/2": [52, 82, 82, 92, 95, 101, 103, 103, 105, 110, 123, 178, 178, 205, 207, 215, 217, 228, 231, 236, 253, 260, 262, 280, 292, 314, 322, 332, 344, 354, 362, 375, 409, 415, 424, 458, 459, 459, 461, 471, 481, 492, 710, 715, 742]}, "(0, 0, ζ)": {"ζ = 0": [-122, -122, 0, 0, 0, 103, 111, 114, 114, 115, 115, 157, 157, 157, 194, 194, 194, 195, 196, 196, 269, 269, 271, 283, 283, 302, 330, 342, 342, 385, 385, 395, 395, 418, 418, 432, 454, 459, 477, 477, 477, 477, 663, 743, 771], "ζ = 1/4*": [-74, -74, 50, 50, 80, 101, 101, 103, 120, 123, 123, 159, 164, 164, 167, 171, 171, 203, 203, 223, 259, 259, 264, 267, 283, 283, 350, 350, 350, 365, 365, 410, 410, 417, 417, 424, 452, 471, 471, 472, 482, 482, 667, 733, 775], "ζ = 1/2": [54, 54, 77, 77, 108, 109, 110, 110, 126, 126, 128, 154, 155, 155, 179, 179, 189, 197, 197, 213, 229, 229, 237, 262, 314, 314, 321, 321, 361, 367, 367, 415, 416, 416, 416, 416, 458, 468, 468, 477, 484, 484, 672, 723, 778]}}, "density_of_states": {"bin_width_cm-1": 40, "percent_of_modes": [1, 3, 18, 3, 9, 11, 8, 6, 7, 6, 7, 10, 4, 0, 0, 0, 0, 3, 2, 1], "percent_imaginary": 0.9}, "mean_frequency_cm-1": null, "zero_point_energy_meV_per_atom": null, "vibrational_entropy_J_per_K_mol_atoms": null, "isochoric_heat_capacity_J_per_K_mol_atoms": null}, "ground_state": {"method": "r²SCAN", "program": "our DFT code", "energy_above_hull_meV_per_atom": 6, "magnetic_order": "none"}, "notes_on_the_results": {"notes": ["There are imaginary modes at 2 of the 4 wavevectors that were calculated. The lowest calculated mode is 122i cm⁻¹ at Γ. It has 61% of its kinetic energy on O and 32% on Ti, and moves the atoms mostly perpendicular to c. O moves furthest. So the crystal would distort at 0 K, unless zero-point motion prevents it. Heat can make such a structure stable, which harmonic phonons can't show.", "The optical frequencies at Γ are without the shift of the longitudinal modes, which takes none above the highest.", "The sums over the modes don't count as values, since they need every mode to be real. With every imaginary mode, which is 0.9% of all, taken as a real one of the same size, the sums over the zone give a mean frequency of 295 cm⁻¹, a zero-point energy of 54.9 meV per atom, and at 298 K an entropy of 23.6 and a heat capacity of 20.6 J/(K·mol of atoms). The lowest gap in the spectrum runs from 513 to 663 cm⁻¹."]}, "run_times": {"this_property": ["Our DFT code, r²SCAN single point (15 atoms, 144 k-points): 14 s on 4 vCPUs (AMD EPYC).", "Our DFT code, r²SCAN single point, 52 runs: from 11 s (15 atoms, 144 k-points) to 29 s (30 atoms, 72 k-points) on 16 vCPUs (AMD EPYC), summing to 18 min.", "Our DFT code, r²SCAN DFPT permittivity and Born charges with their ground state (15 atoms, 100 k-points, further k-points of its own for the field's response): 20 s on 16 vCPUs (AMD EPYC).", "phonopy, phonon spectrum and thermal properties from given force constants (15 atoms): 4 s on 4 vCPUs (AMD EPYC).", "phonopy, phonon density of states from given force constants (15 atoms): 3 s on 4 vCPUs (AMD EPYC).", "phonopy, phonon dispersion from given force constants (15 atoms): 2 s on 4 vCPUs (AMD EPYC).", "Together these used 4.9 vCPU-hours."]}}